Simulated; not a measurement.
{"material": "Au(111) on Sr-ended SrHfO₃(101) (orthorhombic perovskite structure)", "family": "metal films on oxides and halides", "design": {"metal": "Au(111)", "substrate": "SrHfO3(101):Sr"}, "interface": "Au(111) on Sr-ended SrHfO₃(101) (orthorhombic perovskite structure)", "metal_structure": "fcc", "model": "A clean film on a clean face, at 0 K. It is strained to a common cell with at least six of its atoms to a layer, and never to a smaller one or a multiple of that, even where the two lattices match, so it usually meets the face at many different sites. The work of adhesion is the work to part them, or twice the metal's surface energy if that is less. The contact angle follows from it by the Young–Dupré equation.", "method": "r²SCAN+rVV10 with PAW at 450 eV, in the DFT code. The learned potential PET-MAD searched for the face's reconstruction and the film's placing, and DFT relaxed the lowest that it found, with the ceramic's lower half held and the film's outer layers rigid. There is no dipole correction. Each material's crystal and surface energy, and an insulator's band edges, were calculated once beforehand, and aren't among this design's timed runs.", "check_against_measurements": {"summary": "The work of adhesion was compared with published wetting, mostly read at second hand (Harding 1970, Ogino 1973, Li 1992, Gladkikh 2015, and others). Nearly all is of liquid drops, whose works were divided by 0.78, the median ratio of the liquids' measured tensions to the calculated surface energies. On 46 pairs, changes were 0.73 J/m² off, against 0.84 for predicting none, but changes of substrate alone were no better than predicting none, and Fe, Co and Ni on silica came out about 1 J/m² too low. So the least change is supported only for a change of metal. A single contact angle, fitted to all pairs, does better, at 0.60. Pairs that reacted in the laboratory were left out, though some are allowed here, such as Ti on MgO. The angle was not scored, and the height and the barrier are unchecked. Three pairs that were found later, on Y₂O₃ and BaTiO₃, were missed by 0.4 to 0.6 J/m², and leave those figures nearly as they are. Only 16 of the listed crystals were compared, so the rest are unchecked, as are films of Sb, Bi and compounds.", "properties": {"work of adhesion": {"bar": "missed, with an error in a change of 0.73 J/m² where at most 0.45 was allowed, and 73% of signs right where 80% were needed", "least_change_taken_as_resolved": "0.8 J/m²"}}, "failed": {"a work of adhesion's change between two substrates": "an error in a change of 0.68 J/m², against a bar of 0.45 and 0.60 for predicting no change"}}, "known_limit": "The work to part is the strained film's, while the metal's surface energy is the unstrained one. The contact angle, the cap on the work of adhesion and any interface energy therefore mix the two, and may be biased where the strain changes the film's area by over 5%, as it does in this cell. The size of that bias wasn't calculated.", "warnings": ["This face's ending names its highest atoms, or an ionic crystal's highest cation, which needn't make up its whole outer plane."], "work_of_adhesion_J_per_m2": 0.84, "work_to_part_J_per_m2": 0.84, "work_to_part_before_sides_relax_J_per_m2": 1.0, "work_to_part_by_PET_MAD_J_per_m2": 0.54, "contact_angle_degrees": 108, "metal_surface_energy_J_per_m2": 1.22, "ceramic_surface_energy_mean_of_both_faces_J_per_m2": 1.5, "first_layer_above_highest_ceramic_atom_angstrom": 2.57, "first_layer_to_nearest_ceramic_atom": {"Au–O": {"least_angstrom": 2.32, "mean_angstrom": 3.13}, "Au–Hf": {"least_angstrom": 4.4, "mean_angstrom": 4.92}, "Au–Sr": {"least_angstrom": 3.04, "mean_angstrom": 3.27}}, "in_the_top_angstrom_of_a_cell_of_the_bare_face": "4 O and 4 Sr", "area_angstrom2": 132.8, "film_principal_strains": [0.067, 0.0054], "angle_as_laid_between_film_shortest_in_plane_bond_and_face_shortest_repeat_degrees": 9.4, "k_mesh": [3, 2, 1], "electron_barrier_with_HSE06_edges_eV": 3.53, "ceramic_HSE06_gap_on_its_mesh_eV": 5.88, "barrier_range_over_the_middle_atoms_eV": 0.36, "barrier_definition": "The bulk's HSE06 conduction edge, lined up on the electrostatic potential at the slab's middle atoms, less the slab's r²SCAN+rVV10 Fermi level. The range is the span of those atoms' line-ups. That span is between single sites of a thin, relaxed slab, and isn't the mean's error. In 173 test designs the innermost atoms alone moved the mean by at most about 0.25 eV.", "bulk_HSE06_and_r2SCAN_edges_seconds_on_16_CPUs": 79, "crystals": ["SrHfO₃ is indexed in Pnma, with a = 5.781 Å, b = 8.139 Å, c = 5.754 Å, as DFT relaxed it. It started from the Materials Project's entry mp-3378, which PET-MAD relaxed first."], "structure_relaxed_by_PET_MAD": {"cell_angstrom": [[0.0, 8.139, 0.0], [-16.313, 0.0, 0.0], [0.0, 0.0, 31.451]], "elements": ["O", "O", "O", "O", "O", "O", "O", "O", "Hf", "Hf", "Hf", "Hf", "Hf", "Hf", "Hf", "Hf", "O", "O", "O", "O", "O", "O", "O", "O", "Sr", "Sr", "Sr", "Sr", "O", "O", "O", "O", "O", "O", "O", "O", "Sr", "Sr", "Sr", "Sr", "O", "O", "O", "O", "O", "O", "O", "O", "Hf", "Hf", "Hf", "Hf", "Hf", "Hf", "Hf", "Hf", "O", "O", "O", "O", "O", "O", "O", "O", "Sr", "Sr", "Sr", "Sr", "O", "O", "O", "O", "O", "O", "O", "O", "Sr", "Sr", "Sr", "Sr", "O", "O", "O", "O", "O", "O", "O", "O", "Hf", "Hf", "Hf", "Hf", "Hf", "Hf", "Hf", "Hf", "O", "O", "O", "O", "O", "O", "O", "O", "Sr", "Sr", "Sr", "Sr", "O", "O", "O", "O", "O", "O", "O", "O", "Sr", "Sr", "Sr", "Sr", "Au", "Au", "Au", "Au", "Au", "Au", "Au", "Au", "Au", "Au", "Au", "Au", "Au", "Au", "Au", "Au", "Au", "Au", "Au", "Au", "Au", "Au", "Au", "Au", "Au", "Au", "Au", "Au", "Au", "Au", "Au", "Au", "Au", "Au", "Au", "Au", "Au", "Au", "Au", "Au", "Au", "Au", "Au", "Au", "Au", "Au", "Au", "Au", "Au", "Au", "Au", "Au", "Au", "Au", "Au", "Au", "Au", "Au", "Au", "Au", "Au", "Au", "Au", "Au", "Au", "Au", "Au", "Au"], "positions_angstrom": [[-6.122, 2.038, 5.5], [-14.279, 2.038, 5.5], [-4.033, 4.129, 5.71], [-12.189, 4.129, 5.71], [-4.033, 8.087, 5.711], [-12.189, 8.087, 5.711], [-1.865, 6.107, 5.634], [-10.022, 6.107, 5.634], [-6.05, 0.064, 5.914], [-14.206, 0.064, 5.914], [-2.015, 8.111, 5.94], [-10.172, 8.111, 5.94], [-2.015, 4.103, 5.939], [-10.172, 4.103, 5.939], [-6.05, 4.012, 5.914], [-14.206, 4.012, 5.914], [-2.011, 2.037, 6.118], [-10.167, 2.037, 6.118], [-8.111, 0.047, 6.132], [-16.268, 0.047, 6.132], [-8.111, 4.029, 6.132], [-16.268, 4.029, 6.132], [-6.13, 6.108, 6.062], [-14.287, 6.108, 6.062], [-4.105, 6.106, 7.646], [-12.262, 6.106, 7.646], [-16.299, 6.106, 7.68], [-8.143, 6.106, 7.68], [-5.843, 3.756, 7.849], [-13.999, 3.756, 7.849], [-5.844, 0.319, 7.849], [-14.0, 0.319, 7.849], [-2.254, 7.852, 7.866], [-10.41, 7.852, 7.866], [-2.255, 4.36, 7.866], [-10.411, 4.36, 7.866], [-8.049, 2.038, 7.774], [-16.205, 2.038, 7.774], [-3.907, 2.037, 7.86], [-12.064, 2.037, 7.86], [-1.764, 2.035, 9.518], [-9.921, 2.035, 9.518], [-8.105, 4.385, 9.659], [-16.262, 4.385, 9.659], [-8.106, 7.824, 9.66], [-16.262, 7.824, 9.66], [-5.722, 6.105, 9.631], [-13.878, 6.105, 9.631], [-1.977, 0.008, 9.923], [-10.134, 0.008, 9.923], [-6.075, 0.005, 9.916], [-14.231, 0.005, 9.916], [-6.074, 4.066, 9.916], [-14.231, 4.066, 9.916], [-1.978, 4.063, 9.923], [-10.134, 4.063, 9.923], [-6.416, 2.035, 10.115], [-14.573, 2.035, 10.115], [-4.029, 0.302, 10.154], [-12.185, 0.302, 10.154], [-4.029, 3.768, 10.154], [-12.185, 3.768, 10.154], [-2.215, 6.104, 10.237], [-10.372, 6.104, 10.237], [-0.006, 6.1, 11.831], [-8.171, 6.108, 11.835], [-4.148, 6.105, 11.851], [-12.293, 6.096, 11.874], [-1.723, 3.751, 11.918], [-9.889, 3.776, 11.934], [-1.715, 0.305, 11.921], [-9.886, 0.312, 11.935], [-6.305, 7.835, 11.923], [-14.449, 7.83, 11.934], [-6.298, 4.39, 11.921], [-14.44, 4.37, 11.932], [-3.898, 2.032, 12.019], [-12.053, 2.037, 12.026], [-8.007, 2.042, 12.105], [-16.16, 2.032, 12.1], [-5.818, 2.043, 13.617], [-13.943, 2.025, 13.658], [-4.007, 4.414, 13.733], [-12.168, 4.416, 13.786], [-4.01, 7.793, 13.717], [-12.169, 7.791, 13.752], [-1.584, 6.096, 13.743], [-9.749, 6.117, 13.755], [-6.035, 8.135, 14.042], [-14.205, 8.119, 14.051], [-6.04, 4.091, 14.035], [-14.208, 4.076, 14.06], [-1.985, -0.002, 14.033], [-10.135, 0.016, 14.051], [-1.978, 4.058, 14.025], [-10.128, 4.075, 14.061], [-2.382, 2.028, 14.174], [-10.539, 2.045, 14.188], [-8.09, 0.347, 14.24], [-16.243, 0.35, 14.215], [-8.084, 3.721, 14.208], [-16.247, 3.696, 14.181], [-6.336, 6.114, 14.364], [-14.508, 6.098, 14.37], [-4.034, 6.092, 15.908], [-12.196, 6.131, 15.906], [-0.228, 6.097, 15.93], [-8.352, 6.132, 15.936], [-5.794, 3.745, 16.005], [-14.022, 3.691, 16.029], [-5.776, 0.376, 15.997], [-13.951, 0.308, 16.041], [-2.152, 7.796, 16.001], [-10.342, 7.834, 16.04], [-2.127, 4.358, 16.009], [-10.265, 4.439, 16.038], [-7.725, 2.054, 16.042], [-15.978, 2.031, 16.032], [-3.985, 2.06, 16.069], [-12.192, 2.026, 16.041], [-3.028, 9.258, 19.043], [-2.115, 14.56, 18.991], [-1.167, 11.679, 18.908], [-5.928, 9.725, 19.013], [-5.001, 15.023, 19.009], [-4.029, 12.173, 18.999], [-8.833, 10.183, 19.045], [-7.834, 7.38, 18.994], [-6.898, 12.648, 18.905], [-11.682, 10.675, 19.105], [-10.702, 7.792, 18.799], [-9.809, 12.969, 18.84], [-14.554, 11.258, 18.932], [-13.651, 8.29, 18.804], [-12.66, 13.549, 19.038], [-16.503, 8.765, 19.008], [-15.522, 14.073, 19.024], [-2.734, 10.989, 21.296], [-1.752, 8.086, 21.333], [-0.827, 13.358, 21.287], [-5.632, 11.452, 21.28], [-4.648, 8.579, 21.32], [-3.703, 13.852, 21.303], [-8.497, 11.96, 21.264], [-7.53, 9.047, 21.328], [-6.604, 14.295, 21.303], [-11.348, 12.426, 21.323], [-10.418, 9.449, 21.313], [-9.499, 14.756, 21.208], [-14.246, 12.873, 21.329], [-13.345, 9.982, 21.261], [-12.325, 7.203, 21.207], [-16.181, 10.53, 21.248], [-15.171, 7.638, 21.296], [-2.414, 12.681, 23.583], [-1.455, 9.808, 23.583], [-0.495, 6.935, 23.583], [-5.293, 13.159, 23.583], [-4.334, 10.287, 23.583], [-3.374, 7.414, 23.583], [-8.172, 13.638, 23.583], [-7.212, 10.765, 23.583], [-6.253, 7.893, 23.583], [-11.051, 14.117, 23.583], [-10.091, 11.244, 23.583], [-9.131, 8.372, 23.583], [-13.929, 14.596, 23.583], [-12.97, 11.723, 23.583], [-12.01, 8.85, 23.583], [-15.848, 12.202, 23.583], [-14.889, 9.329, 23.583], [-3.054, 9.17, 25.951], [-2.095, 14.436, 25.951], [-1.135, 11.563, 25.951], [-5.933, 9.648, 25.951], [-4.973, 14.915, 25.951], [-4.014, 12.042, 25.951], [-8.812, 10.127, 25.951], [-7.852, 7.254, 25.951], [-6.892, 12.521, 25.951], [-11.69, 10.606, 25.951], [-10.731, 7.733, 25.951], [-9.771, 13.0, 25.951], [-14.569, 11.085, 25.951], [-13.609, 8.212, 25.951], [-12.65, 13.479, 25.951], [-16.488, 8.691, 25.951], [-15.529, 13.957, 25.951]]}, "structure_relaxed_by_DFT": {"cell_angstrom": [[0.0, 8.139, 0.0], [-16.313, 0.0, 0.0], [0.0, 0.0, 31.451]], "elements": ["O", "O", "O", "O", "O", "O", "O", "O", "Hf", "Hf", "Hf", "Hf", "Hf", "Hf", "Hf", "Hf", "O", "O", "O", "O", "O", "O", "O", "O", "Sr", "Sr", "Sr", "Sr", "O", "O", "O", "O", "O", "O", "O", "O", "Sr", "Sr", "Sr", "Sr", "O", "O", "O", "O", "O", "O", "O", "O", "Hf", "Hf", "Hf", "Hf", "Hf", "Hf", "Hf", "Hf", "O", "O", "O", "O", "O", "O", "O", "O", "Sr", "Sr", "Sr", "Sr", "O", "O", "O", "O", "O", "O", "O", "O", "Sr", "Sr", "Sr", "Sr", "O", "O", "O", "O", "O", "O", "O", "O", "Hf", "Hf", "Hf", "Hf", "Hf", "Hf", "Hf", "Hf", "O", "O", "O", "O", "O", "O", "O", "O", "Sr", "Sr", "Sr", "Sr", "O", "O", "O", "O", "O", "O", "O", "O", "Sr", "Sr", "Sr", "Sr", "Au", "Au", "Au", "Au", "Au", "Au", "Au", "Au", "Au", "Au", "Au", "Au", "Au", "Au", "Au", "Au", "Au", "Au", "Au", "Au", "Au", "Au", "Au", "Au", "Au", "Au", "Au", "Au", "Au", "Au", "Au", "Au", "Au", "Au", "Au", "Au", "Au", "Au", "Au", "Au", "Au", "Au", "Au", "Au", "Au", "Au", "Au", "Au", "Au", "Au", "Au", "Au", "Au", "Au", "Au", "Au", "Au", "Au", "Au", "Au", "Au", "Au", "Au", "Au", "Au", "Au", "Au", "Au"], "positions_angstrom": [[-6.122, 2.038, 5.5], [-14.279, 2.038, 5.5], [-4.033, 4.129, 5.71], [-12.189, 4.129, 5.71], [-4.033, 8.087, 5.711], [-12.189, 8.087, 5.711], [-1.865, 6.107, 5.634], [-10.022, 6.107, 5.634], [-6.05, 0.064, 5.914], [-14.206, 0.064, 5.914], [-2.015, 8.111, 5.94], [-10.172, 8.111, 5.94], [-2.015, 4.103, 5.939], [-10.172, 4.103, 5.939], [-6.05, 4.012, 5.914], [-14.206, 4.012, 5.914], [-2.011, 2.037, 6.118], [-10.167, 2.037, 6.118], [-8.111, 0.047, 6.132], [-16.268, 0.047, 6.132], [-8.111, 4.029, 6.132], [-16.268, 4.029, 6.132], [-6.13, 6.108, 6.062], [-14.287, 6.108, 6.062], [-4.105, 6.106, 7.646], [-12.262, 6.106, 7.646], [-16.299, 6.106, 7.68], [-8.143, 6.106, 7.68], [-5.843, 3.756, 7.849], [-13.999, 3.756, 7.849], [-5.844, 0.319, 7.849], [-14.0, 0.319, 7.849], [-2.254, 7.852, 7.866], [-10.41, 7.852, 7.866], [-2.255, 4.36, 7.866], [-10.411, 4.36, 7.866], [-8.049, 2.038, 7.774], [-16.205, 2.038, 7.774], [-3.907, 2.037, 7.86], [-12.064, 2.037, 7.86], [-1.764, 2.035, 9.518], [-9.921, 2.035, 9.518], [-8.105, 4.385, 9.659], [-16.262, 4.385, 9.659], [-8.106, 7.824, 9.66], [-16.262, 7.824, 9.66], [-5.722, 6.105, 9.631], [-13.878, 6.105, 9.631], [-1.977, 0.008, 9.923], [-10.134, 0.008, 9.923], [-6.075, 0.005, 9.916], [-14.231, 0.005, 9.916], [-6.074, 4.066, 9.916], [-14.231, 4.066, 9.916], [-1.978, 4.063, 9.923], [-10.134, 4.063, 9.923], [-6.416, 2.035, 10.115], [-14.573, 2.035, 10.115], [-4.029, 0.302, 10.154], [-12.185, 0.302, 10.154], [-4.029, 3.768, 10.154], [-12.185, 3.768, 10.154], [-2.215, 6.104, 10.237], [-10.372, 6.104, 10.237], [-0.014, 6.097, 11.773], [-8.177, 6.115, 11.79], [-4.153, 6.1, 11.808], [-12.29, 6.085, 11.848], [-1.749, 3.723, 11.919], [-9.936, 3.779, 11.963], [-1.718, 0.304, 11.925], [-9.913, 0.327, 11.955], [-6.323, 7.849, 11.929], [-14.442, 7.826, 11.957], [-6.301, 4.398, 11.928], [-14.407, 4.356, 11.962], [-3.903, 2.026, 11.972], [-12.071, 2.037, 11.986], [-8.017, 2.042, 12.045], [-16.186, 2.019, 12.038], [-5.813, 2.051, 13.636], [-13.919, 2.006, 13.722], [-4.012, 4.389, 13.762], [-12.181, 4.375, 13.882], [-4.018, 7.801, 13.703], [-12.176, 7.805, 13.774], [-1.611, 6.078, 13.69], [-9.794, 6.121, 13.746], [-6.04, 8.138, 14.0], [-14.226, 8.102, 14.019], [-6.055, 4.103, 13.99], [-14.238, 4.062, 14.037], [-1.998, -0.026, 13.986], [-10.141, 0.022, 14.009], [-1.982, 4.056, 13.97], [-10.124, 4.081, 14.028], [-2.32, 2.011, 14.171], [-10.484, 2.049, 14.21], [-8.102, 0.299, 14.216], [-16.244, 0.297, 14.194], [-8.092, 3.758, 14.161], [-16.251, 3.702, 14.096], [-6.312, 6.119, 14.321], [-14.48, 6.078, 14.372], [-4.044, 6.087, 15.826], [-12.212, 6.14, 15.821], [-0.213, 6.1, 15.855], [-8.28, 6.162, 15.841], [-5.868, 3.78, 15.995], [-14.174, 3.639, 16.072], [-5.819, 0.378, 15.97], [-13.954, 0.238, 16.076], [-2.149, 7.746, 15.962], [-10.371, 7.848, 16.06], [-2.047, 4.303, 15.992], [-10.206, 4.481, 16.067], [-7.775, 2.056, 15.94], [-16.191, 2.048, 15.918], [-4.047, 2.078, 15.922], [-12.267, 2.022, 15.891], [-3.022, 9.336, 18.764], [-2.163, 14.638, 18.703], [-1.218, 11.807, 18.538], [-5.899, 9.746, 18.736], [-5.006, 15.004, 18.75], [-4.054, 12.167, 18.71], [-8.798, 10.146, 18.812], [-7.754, 7.422, 18.718], [-6.881, 12.666, 18.547], [-11.708, 10.615, 18.844], [-10.603, 7.837, 18.371], [-9.876, 12.768, 18.396], [-14.478, 11.495, 18.453], [-13.763, 8.296, 18.388], [-12.633, 13.672, 18.811], [-16.572, 8.77, 18.73], [-15.558, 14.137, 18.784], [-2.72, 11.026, 20.958], [-1.749, 8.116, 21.007], [-0.84, 13.382, 20.943], [-5.653, 11.468, 20.947], [-4.628, 8.582, 20.973], [-3.709, 13.856, 20.964], [-8.512, 12.028, 20.863], [-7.505, 9.05, 21.01], [-6.638, 14.278, 20.956], [-11.336, 12.433, 20.958], [-10.406, 9.439, 20.975], [-9.562, 14.745, 20.766], [-14.246, 12.86, 20.974], [-13.441, 10.02, 20.856], [-12.315, 7.347, 20.813], [-16.189, 10.624, 20.794], [-15.146, 7.693, 20.947], [-2.41, 12.681, 23.18], [-1.45, 9.808, 23.18], [-0.491, 6.936, 23.18], [-5.289, 13.16, 23.18], [-4.329, 10.287, 23.18], [-3.37, 7.414, 23.18], [-8.167, 13.638, 23.18], [-7.208, 10.766, 23.18], [-6.248, 7.893, 23.18], [-11.046, 14.117, 23.18], [-10.087, 11.244, 23.18], [-9.127, 8.372, 23.18], [-13.925, 14.596, 23.18], [-12.965, 11.723, 23.18], [-12.006, 8.851, 23.18], [-15.844, 12.202, 23.18], [-14.884, 9.329, 23.18], [-3.05, 9.17, 25.547], [-2.09, 14.436, 25.547], [-1.131, 11.564, 25.547], [-5.928, 9.649, 25.547], [-4.969, 14.915, 25.547], [-4.009, 12.042, 25.547], [-8.807, 10.127, 25.547], [-7.848, 7.255, 25.547], [-6.888, 12.521, 25.547], [-11.686, 10.606, 25.547], [-10.726, 7.734, 25.547], [-9.767, 13.0, 25.547], [-14.565, 11.085, 25.547], [-13.605, 8.212, 25.547], [-12.645, 13.479, 25.547], [-16.484, 8.691, 25.547], [-15.524, 13.958, 25.547]]}, "run_times": ["search of a film's placings with PET-MAD (188 atoms): 156 s on 16 vCPUs (AMD EPYC).", "r²SCAN+rVV10 relaxation of a slab, 5 runs (68 to 188 atoms): 87 to 1,851 s each on 16 vCPUs (AMD EPYC, Intel Xeon).", "r²SCAN+rVV10 levels of a slab (188 atoms): 237 s on 16 vCPUs (AMD EPYC)."]}